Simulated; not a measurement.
{"title": "A matched pair for the selective deposition of Co: Co(CO)₃(NO), with no inhibitor, on Co(0001) and on SiO₂", "precursor": "Co(CO)₃(NO) [tricarbonyl(nitrosyl)cobalt]", "co-reactant": "H₂ [hydrogen]", "series": ["Selective deposition: Co(CO)₃(NO) [tricarbonyl(nitrosyl)cobalt], with no inhibitor, on two surfaces. The first is each member in turn, and the second is amorphous SiO₂ with 4.1 OH per nm²", "Selective deposition: each precursor, with no inhibitor, on two surfaces. The first is bare Co(0001), and the second is amorphous SiO₂ with 4.1 OH per nm²"], "method": "Plane-wave PAW DFT, on periodic slabs. Learned potentials quenched any glass and proposed the poses and paths, and r²SCAN+rVV10 refined the lowest, so it gives the structures, bond lengths and charges. The other functionals' energies are single points on those structures, with hybrids only where the slab has a gap. A lower pose or path may exist, and only a few sorts of first reaction were searched.", "known_errors": "Such calculations failed our test of whether they predict a measured selectivity. A kinetic rule, which we fixed beforehand, turned their energies into a call of growth on one surface, on the other, or with no selectivity. It was right for 22 of 50 published cases (44%), where always saying “no selectivity” is right for 25. Of the 25 selective cases it got 6 and had 3 backwards, and it called 9 of the other 25 selective. Where all the functionals agreed it was right for 19 of 38. On 24 further cases it got 11, as does that same guess. This tests the slabs, the energies and that rule together, and says nothing of any one energy's accuracy. The simpler comparisons of rates that are given here weren't tested themselves, and neither they nor the methods' agreement should be read as a forecast of whether or where a film grows. Each surface is one small, ideal patch, which is taken to stay as it is. A rate is that of the most reactive site that was found, however scarce, so a face with few such sites can seem as reactive as one with many. Steps, grain boundaries, dirt, later reactions, the precursor's decomposition in the gas and the growth of nuclei are left out, so a ratio of first steps' rates isn't a film's selectivity. This method's transition states missed our check against measurements: r²SCAN+rVV10 put 18 of 19, mostly of small molecules on silicon and metals, lower against the gas than experiments do, and was off by 0.38 eV on average (76% of their mean size, or 3.7 decades in a rate at 250 °C), and rev-vdW-DF2 by 0.30 eV (59%). A second check judged r²SCAN+rVV10's mean errors by pass marks that we fixed beforehand. Its measurements are mostly of small molecules, and its desorptions mostly of weakly bound ones, near 200 K. The 55 free-energy barriers to desorption from metals were 22% off, mostly too high, which passes, but is no better than guessing one value for all (rev-vdW-DF2 was 30% off, mostly too low, and misses). Without Au and Ag r²SCAN+rVV10's error is 32%, which would miss. The 31 on bare oxides and graphite were 18% off, which passes (rev-vdW-DF2 was 29% off, and misses). The 20 prefactors of desorption were 1.5 decades off, mostly too high, which only just passes, but is no better than guessing one value for all. The 16 free-energy barriers to a first reaction on metals were 26% off, mostly too low, which misses (rev-vdW-DF2 was 26% off, mostly too low, and misses). The 14 free-energy barriers to a layer's decomposition on metals were 51% off, mostly too high, which misses, and is no better than guessing one value for all (rev-vdW-DF2 was 50% off, and misses). The worst was four times too high, in a perfect layer that left its fragments no free site, and 3 more layers gave no value. The 10 chances that a precursor reacts at a collision were 4.2 decades off, too high in 8, which misses, and is no better than guessing one value for all (rev-vdW-DF2 was 4.0 decades off, too high in 8, and misses). About half of those references are our estimates from the dose that saturates a face, whereas the calculation is for its best site. The 12 chances that H₂ or CH₄ reacts at a collision with a metal were 1.6 decades off, too high in 12, which passes (rev-vdW-DF2 was 1.0 decades off, too high in 10, and passes). The 43 full layers' densities were 27% off, which misses. On metals the outcome was right for 42 of 43 molecules that react on heating, and 18 of 27 that leave whole, which misses. Another 5 of its slowest cases hadn't ended. No rate was checked for a precursor of Mo, Ru or Hf, on a native oxide, or for any precursor on a layer. The SiO₂ slab isn't in its lowest form. The values here count from the slab as it was prepared, unless they say otherwise.", "definitions": "Energies are electronic ones, in eV, with no zero-point term. A binding energy, a top and a reaction energy count from the surface and the molecule apart, and are negative where they lie lower. A reaction's top is its highest saddle, or what stands in for one, and its products may lie higher still. Its barrier is that top above the whole molecule's bound state, as it's given. No barrier was searched between that state and the gas or a path's start, so the desorption barrier is taken as the binding's size. A reaction's values are those of the site where its path was followed, and its product may lie lower at another. A table of the fastest reaction's rates takes each method's own fastest at each temperature. A star marks what is bound to the surface, and ·H a molecule or ligand that has taken up a hydrogen.", "rates": {"about": "Rates are by transition-state theory, from each named method's energies on r²SCAN+rVV10's structures, with a value for each temperature. The spread is the range of the methods' logarithms. rev-vdW-DF2 and optB88-vdW are close kin, so their agreement shows little. Gases are ideal, with their translation, rigid rotation, symmetry number and spin. Calculated vibrations are r²SCAN+rVV10's harmonic ones, of the whole molecule and of the surface's light atoms that it engages. A small imaginary one counts as real, and any under 50 cm⁻¹ is raised to that. Estimated vibrations come from a rule of ours, which turns a gas's rigid motions into soft vibrations and is fitted to calculated ones, so their prefactors are only typical ones. On 919 calculated states, most of them outside that fit, it misses the free energy's thermal part by 12% on average (about 13-fold in a rate at 280 °C), and by far more with bulky ligands, so it's shifted to match a like calculated state where there is one. Every site is taken to cover 0.2 nm², to match the calculated one, to ignore its neighbours and to trap each molecule that strikes it while it's empty. Desorption follows from that by detailed balance. “At once” marks a constant over kT/h, about 10¹³ s⁻¹, where this theory fails and no spread is given. A reaction's rate is how fast an unreacted site is converted for good, if that were its only reaction. A product can fall back until its by-product leaves, or until a further step uses it up, which is assumed to take a second. Only the time that a site spends unreacted is counted, so a rate can exceed that step's. An H atom that splits off an arriving molecule on a metal is assumed not to return. The rate includes the wait for a molecule, so it can't exceed the collisions, and methods that all reach that limit may still differ on the barrier. Tunnelling, other conformers and a weakly bound molecule's free gliding are left out, so the spread isn't the whole error. These are single steps on an ideal face, and not rates of growth.", "celsius": [150, 250, 350], "pressures_Pa": {"precursor": 10, "co-reactant": 100}}, "surfaces": {"Co(0001)": {"is": "bare Co(0001)", "work_function_eV": {"r²SCAN+rVV10": 5.11}}, "SiO₂": {"is": "amorphous SiO₂ with 4.1 OH per nm²", "note": "This is one patch of 1.5 nm² of one glass, whose sites differ from each other and from other patches'. It has strained small rings, and hollows about 5 Å deep.", "slab's_band_edges_from_the_vacuum_eV": {"r²SCAN+rVV10": {"highest_filled": -8.15, "lowest_empty": -1.93}, "HSE06-D3(BJ)": {"highest_filled": -9.09, "lowest_empty": -1.75}}}}, "precursor_on_the_clean_surfaces": {"Co(0001)": {"cell": "0.84 nm², 64 atoms before the gas, 3×3 k-points and 540 eV", "whole_molecule": {"held_by": "2 bonds between its C and the face's Co, 3 bonds between its N and the face's Co, 3 bonds between its Co and the face's Co and 1 bond between its O and the face's Co", "shortest_distances_Å": {"its C to the face's Co": 1.91, "its N to the face's Co": 1.88, "its Co to the face's Co": 2.39}, "its_most_stretched_bond": "Co–N, by 14%", "bader_charge_of_the_bound_molecule_e": -1.33, "binding_energy_eV": {"r²SCAN+rVV10": -2.68, "rev-vdW-DF2": -2.57, "optB88-vdW": -2.52, "spread": "0.16 eV (6%)"}, "vibrations": "calculated", "desorption": {"log10_prefactor_per_second_at_250_C": 18.6, "log10_rate_constant_per_second": {"r²SCAN+rVV10": [-13.1, -7.0, -2.9], "rev-vdW-DF2": [-11.8, -5.9, -2.0], "optB88-vdW": [-11.2, -5.5, -1.6], "spread": [1.9, 1.5, 1.3]}}}, "fastest_reaction_by_r²SCAN+rVV10_at_250_C": {"equation": "Co(CO)₃(NO) → O* + C₃CoNO₃*", "doubts": ["Some of these results are doubtful; see the notes after them."], "sort": "scission of its N–O bond", "lengths_at_its_top_Å": {"N–O, parting": 1.63}, "bader_charge_of_the_gas's_atoms_at_its_end_e": -2.14, "barrier_eV": {"r²SCAN+rVV10": 0.42, "rev-vdW-DF2": 0.56, "optB88-vdW": 0.61, "spread": "0.19 eV (45%)"}, "top_eV": {"r²SCAN+rVV10": -2.26, "rev-vdW-DF2": -2.01, "optB88-vdW": -1.91, "spread": "0.35 eV (15%)"}, "reaction_energy_eV": {"r²SCAN+rVV10": -4.52, "rev-vdW-DF2": -4.33, "optB88-vdW": -4.32, "spread": "0.20 eV (4%)"}, "vibrations": "calculated and estimated", "log10_prefactor_per_second_at_250_C": 12.9, "notes_on_the_results": {"doubts": ["Its reaction energy is that of a lower form of the product, to which no way was calculated."]}}, "log10_rate_of_the_fastest_reaction_per_site_per_second": {"r²SCAN+rVV10": [4.3, 4.2, 4.2], "rev-vdW-DF2": [4.3, 4.2, 4.2], "optB88-vdW": [4.3, 4.2, 4.2], "spread": [0.0, 0.0, 0.0]}, "other_reactions": [{"equation": "Co(CO)₃(NO) → Co(CO)₂(NO)* + CO*", "r²SCAN+rVV10": {"top_eV": -2.58, "reaction_energy_eV": -2.87}, "notes_on_the_results": {"doubts": ["At 250 °C its product mostly falls back."]}}, {"equation": "Co(CO)₃(NO) → Co(CO)₃* + NO*", "doubts": ["Some of these results are doubtful; see the notes after them."], "r²SCAN+rVV10": {"top_eV": -2.31, "reaction_energy_eV": -2.79}, "notes_on_the_results": {"doubts": ["At 250 °C its product mostly falls back.", "Its reaction energy is that of a lower form of the product, to which no way was calculated."]}}]}, "SiO₂": {"cell": "1.45 nm², 101 atoms before the gas, 1×1 k-points and 540 eV", "whole_molecule": {"held_by": "1 hydrogen bond between its O and the face's H", "shortest_distances_Å": {"its O to the face's H": 1.9}, "bader_charge_of_the_bound_molecule_e": 0.01, "binding_energy_eV": {"r²SCAN+rVV10": -0.7, "rev-vdW-DF2": -0.58, "optB88-vdW": -0.87, "HSE06-D3(BJ)": -0.76, "ωB97M-V": -0.69, "spread": "0.29 eV (41%)"}, "vibrations": "calculated", "desorption": {"log10_prefactor_per_second_at_250_C": 17.6, "log10_rate_constant_per_second": {"r²SCAN+rVV10": [10.5, 11.9, 12.8], "rev-vdW-DF2": [12.0, "at once", "at once"], "optB88-vdW": [8.6, 10.3, 11.5], "HSE06-D3(BJ)": [9.9, 11.4, 12.4], "ωB97M-V": [10.6, 12.0, 12.9], "spread": [3.4, null, null]}}}, "fastest_reaction_by_r²SCAN+rVV10_at_250_C": {"equation": "Co(CO)₃(NO) → Co(CO)₂(NO)* + CO", "sort": "loss of its CO to the gas", "lengths_at_its_top_Å": {"Co–C, parting": 2.87, "Co–O, forming": 2.42}, "barrier_eV": {"r²SCAN+rVV10": 1.59, "rev-vdW-DF2": 1.5, "optB88-vdW": 1.44, "HSE06-D3(BJ)": 1.38, "ωB97M-V": 1.09, "spread": "0.50 eV (31%)"}, "top_eV": {"r²SCAN+rVV10": 0.89, "rev-vdW-DF2": 0.92, "optB88-vdW": 0.57, "HSE06-D3(BJ)": 0.62, "ωB97M-V": 0.4, "spread": "0.52 eV (58%)"}, "reaction_energy_with_the_by_product_in_the_gas_eV": {"r²SCAN+rVV10": 0.9, "rev-vdW-DF2": 0.9, "optB88-vdW": 0.66, "HSE06-D3(BJ)": 0.65, "ωB97M-V": 0.47, "spread": "0.43 eV (48%)"}, "desorption_barrier_of_the_by_product_eV": {"r²SCAN+rVV10": 0.12, "rev-vdW-DF2": 0.09, "optB88-vdW": 0.14, "HSE06-D3(BJ)": 0.12, "ωB97M-V": 0.12, "spread": "0.05 eV (42%)"}, "vibrations": "calculated", "log10_prefactor_per_second_at_250_C": 14.4}, "log10_rate_of_the_fastest_reaction_per_site_per_second": {"r²SCAN+rVV10": [-10.4, -8.3, -6.8], "rev-vdW-DF2": [-10.8, -8.6, -7.1], "optB88-vdW": [-6.6, -5.2, -4.3], "HSE06-D3(BJ)": [-7.2, -5.7, -4.7], "ωB97M-V": [-4.7, -3.6, -2.9], "spread": [6.1, 5.0, 4.2]}}}, "co_reactant_on_the_clean_surface": {"Co(0001)": {"cell": "0.84 nm², 64 atoms before the gas, 3×3 k-points and 510 eV", "whole_molecule": {"held_by": "2 bonds between its H and the face's Co", "shortest_distances_Å": {"its H to the face's Co": 1.62}, "its_most_stretched_bond": "H–H, by 18%", "bader_charge_of_the_bound_molecule_e": -0.08, "binding_energy_eV": {"r²SCAN+rVV10": -0.34, "rev-vdW-DF2": -0.27, "optB88-vdW": -0.21, "spread": "0.13 eV (38%)"}, "vibrations": "calculated", "desorption": {"log10_prefactor_per_second_at_250_C": 14.1, "log10_rate_constant_per_second": {"r²SCAN+rVV10": [10.8, 11.4, 11.9], "rev-vdW-DF2": [11.6, 12.1, 12.4], "optB88-vdW": [12.4, 12.7, 12.9], "spread": [1.6, 1.3, 1.0]}}}, "fastest_reaction_by_r²SCAN+rVV10_at_250_C": {"equation": "H₂ → H* + H*", "doubts": ["Some of these results are doubtful; see the notes after them."], "sort": "scission of its H–H bond", "lengths_at_its_top_Å": {"H–H, parting": 1.14}, "bader_charge_of_the_gas's_atoms_at_its_end_e": -0.71, "barrier_eV": {"r²SCAN+rVV10": 0.06, "rev-vdW-DF2": 0.06, "optB88-vdW": 0.09, "spread": "0.03 eV"}, "top_eV": {"r²SCAN+rVV10": -0.27, "rev-vdW-DF2": -0.21, "optB88-vdW": -0.11, "spread": "0.16 eV (59%)"}, "reaction_energy_eV": {"r²SCAN+rVV10": -1.28, "rev-vdW-DF2": -0.98, "optB88-vdW": -0.89, "spread": "0.39 eV (30%)"}, "vibrations": "calculated", "notes_on_the_results": {"doubts": ["By r²SCAN+rVV10 at 250 °C its H could return within a second, so its rate holds only if that H is carried off."]}}, "log10_rate_of_the_fastest_reaction_per_site_per_second": {"r²SCAN+rVV10": [6.3, 6.2, 6.2], "rev-vdW-DF2": [6.2, 6.2, 6.1], "optB88-vdW": [6.1, 6.0, 5.9], "spread": [0.2, 0.2, 0.3]}}}, "comparison": {"about": "These are calculated steps on ideal slabs, and no forecast of whether or where a film grows, even where the methods agree. A rule that we built on such steps called 22 of 50 published cases of selective deposition rightly (44%), where always saying “no selectivity” gets 25. What follows comes from the same states as the rates above. The precursor's uptake is how often an empty site gains it for at least a second. Where the bound molecule stays that long, every collision is assumed to count, less any that a calculated saddle before that state turns back. Otherwise it's the collisions times the chance of its likeliest reaction that leaves its central atom there. It has a range where a product can fall back or carry that atom off, or where the whole molecule, if it ignored its neighbours, would fill most sites but leaves within a second, as the further step that uses that state up takes a second or no time. Where r²SCAN+rVV10 has a by-product leave within that second, its calculated exit is the further step, and gives no range.", "log10_of_the_precursor's_uptake_on_Co(0001)_over_that_on_SiO₂": {"r²SCAN+rVV10": [14.7, 12.6, 11.0], "rev-vdW-DF2": [15.1, 12.9, 11.3], "optB88-vdW": [10.9, 9.5, 8.5], "spread": [4.2, 3.4, 2.8]}, "at_250_C": "By r²SCAN+rVV10, on Co(0001) the precursor binds by 2.7 eV and stays, and is assumed to be taken up at every collision, which is an upper limit, as any barrier on its way in is left out. On SiO₂ the precursor is taken up by reacting (Co(CO)₃(NO) → Co(CO)₂(NO)* + CO), at about 10^-8 s⁻¹. Its calculated uptake is at least tenfold faster on Co(0001) by all 3 methods."}, "run_times": {"about": "Measured hours of all the calculations that this pair draws on, most of which other records share. A card is a GPU.", "programs": ["dft", "dft", "PET-MAD-S 1.6.0", "PET-OMat-S 1.0.0", "dft-python", "simple-dftd3 1.7"], "r²SCAN+rVV10": {"core_hours": 935.36}, "rev-vdW-DF2": {"core_hours": 43.91}, "optB88-vdW": {"core_hours": 43.12}, "HSE06-D3(BJ)": {"core_hours": 17.93}, "ωB97M-V": {"core_hours": 111.12, "card_hours": 0.01}, "searches, and other runs": {"core_hours": 190.58, "card_hours": 0.05}}}